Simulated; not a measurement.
{"formula": "Mg6AuZn5", "space_group": "P2/m", "property": "relaxed structure and formation energy", "method": {"name": "r²SCAN", "program": "dft", "known_error": "On alloys and other crystals with few anions or none in our tests, it missed measured formation enthalpies by 0.05 eV per atom and volumes by 1.5% on average. Its competing phases and elements may have used any of our builds. Put on one zero, their energies agreed within 0.13 meV per atom in nine of ten, but about one magnetic run in fifty ended in another state."}, "notes": ["The values with spin–orbit coupling rest on a further run, with no atom moved. All the others leave it out.", "The hull is built from a list of measured and predicted phases of these elements, in the same method. Most of those were relaxed by a learned potential and then loosely by DFT, which in a few left the potential's cell as it was.", "In our tests the cohesive energies of 22 transition metals missed by 0.4 eV per atom on average, and a compound carries its elements' errors in proportion.", "The states at the Fermi level are averaged over about 0.1 eV.", "A label such as Mg1 counts that element's sites, in the structure's order.", "The formation energy is relative to hcp Mg, fcc Au and hcp Zn.", "Our list of phases has no other structure of this formula, so none was compared."], "structure": {"cell": {"a": 4.606, "b": 6.541, "c": 7.249, "beta": 107.72}, "sites": [["Mg", "2i", 0, 0.2467, 0], ["Mg", "4o", 0.3409, 0.2494, 0.6701], ["Au", "1d", 0.5, 0, 0], ["Zn", "1e", 0.5, 0.5, 0], ["Zn", "2m", 0.1631, 0, 0.3415], ["Zn", "2n", 0.1599, 0.5, 0.3351]], "relaxed_in": "r²SCAN", "before_relaxation": {"source": "a calculated one from the Alexandria database", "space_group": "P2/m", "cell": {"a": 4.858, "b": 6.214, "c": 7.416, "beta": 104.49}, "sites": [["Mg", "2i", 0, 0.2469, 0], ["Mg", "4o", 0.3778, 0.2495, 0.6747], ["Au", "1d", 0.5, 0, 0], ["Zn", "1e", 0.5, 0.5, 0], ["Zn", "2m", 0.1262, 0, 0.3497], ["Zn", "2n", 0.1232, 0.5, 0.3434]]}}, "values": {"formation_energy_eV_per_atom": -0.169, "energy_above_hull_meV_per_atom": 79, "cohesive_energy_eV_per_atom": 1.92, "band_gap_eV": 0.0, "states_at_fermi_level_per_eV_per_atom": 0.27, "unenhanced_sommerfeld_coefficient_mJ_per_K2_per_mol_of_atoms": 0.65, "density_g_per_cm3": 5.35, "volume_Å3_per_atom": 17.34, "magnetic_order": "none", "formation_energy_with_spin_orbit_eV_per_atom": -0.172, "band_gap_with_spin_orbit_eV": 0.0, "states_at_fermi_level_with_spin_orbit_per_eV_per_atom": 0.27, "dimensions_of_bonding": 3, "is_polar": false, "nearest_neighbours_Å": {"Mg–Au": 2.8, "Mg–Zn": 2.8}, "neighbours": {"Mg1": "2 Au at 2.81 Å, 6 Zn (2 at 2.84, 2 at 2.85 and 2 at 2.86 Å) and 6 Mg (1 at 3.23, 4 at 3.24 and 1 at 3.31 Å)", "Mg2": "7 Zn at 2.80 to 2.84 Å, 1 Au at 2.80 Å and 6 Mg at 3.23 to 3.35 Å", "Au": "8 Mg (4 at 2.80 and 4 at 2.81 Å) and 6 Zn (2 at 3.27, 2 at 3.29 and 2 at 3.30 Å)", "Zn1": "8 Mg (4 at 2.81 and 4 at 2.84 Å), 4 Zn (2 at 3.26 and 2 at 3.27 Å) and 2 Au at 3.27 Å", "Zn2": "8 Mg at 2.80 to 2.86 Å, 4 Zn (1 at 3.10, 1 at 3.25 and 2 at 3.27 Å) and 2 Au at 3.29 and 3.30 Å", "Zn3": "8 Mg at 2.82 to 2.85 Å and 6 Zn at 3.17 to 3.31 Å"}, "lowest_mixture_of_other_formulas": [{"formula": "MgZn2", "space_group": "P6_3/mmc", "share_of_atoms": 0.625, "formation_energy_eV_per_atom": -0.165, "structure_is_from": "the Materials Project"}, {"formula": "Mg3Au", "space_group": "P6_3cm", "share_of_atoms": 0.333, "formation_energy_eV_per_atom": -0.434, "structure_is_from": "the Materials Project"}, {"formula": "Mg", "share_of_atoms": 0.042}], "energy_above_that_mixture_meV_per_atom": 79}, "notes_on_the_results": {"notes": ["DFT reaches this structure both by itself and after a learned potential has taken the relaxation's first steps. No distortion of lower symmetry was looked for, except any that an order of spins or orbitals brings, so the crystal may be unstable against one.", "No lower state came from starting with parallel spins."]}, "run_times": {"relaxation_and_ground_state": ["The learned potential PET-MAD, first guess at the structure, which DFT may not use (12 atoms): 13 s on 4 vCPUs (AMD EPYC).", "r²SCAN single point, 3 runs (12 atoms): from 15 s (160 k-points, light settings) to 18 s (54 k-points, spin-polarised) on 4 vCPUs (AMD EPYC), summing to 51 s.", "r²SCAN single point, 3 runs (12 atoms): from 11 s (160 k-points, spin-polarised, light settings) to 17 s (440 k-points) on 16 vCPUs (AMD EPYC), summing to 39 s.", "r²SCAN relaxation, 3 runs (12 atoms): from 13 s (72 k-points, 7 steps) to 70 s (440 k-points, 17 steps) on 16 vCPUs (AMD EPYC), summing to 1.8 min.", "r²SCAN single point with band energies (12 atoms, 192 k-points, bands at 320 k-points): 16 s on 16 vCPUs (AMD EPYC).", "r²SCAN single point with density of states (12 atoms, 96 k-points, 768-point k-mesh for the density of states): 12 s on 16 vCPUs (AMD EPYC).", "r²SCAN+SOC single point with density of states (12 atoms, 96 k-points, 768-point k-mesh for the density of states): 42 s on 16 vCPUs (AMD EPYC).", "Together these used 62 vCPU-minutes."]}}